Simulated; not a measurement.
{"formula": "IrAsS", "space_group": "P2_13", "property": "band gap", "method": {"name": "HSE06, without phonons or spin–orbit coupling, but for the values that name the coupling", "program": "dft", "known_error": "In our tests on nine compounds of Pd, Pt or Ir without moments, none an oxide, fluoride or chloride, HSE06 missed the measured gap by 0.3 eV on average, either way."}, "notes": ["In our tests on eight semiconductors of Ru or Ir, HSE06's gaps were 0.3 eV wider than measured on average, and r²SCAN's were the nearer in six.", "HSE06's band edges were sought on its k-mesh, at points where the ground state's bands lie at or near their edges, and where its own levels pointed to a narrower gap. So a place that symmetry doesn't fix is usually taken from those bands, and is only rough.", "The change that spin–orbit coupling makes to the gap is from HSE06 made self-consistent with it.", "Coordinates of k are in the reciprocal axes of the conventional cell."], "values": {"band_gap_eV": 2.46, "gap_type": "indirect", "valence_top_at": "near k = (0.4, 0.4, 0)", "conduction_bottom_at": "Γ", "least_direct_gap_eV": 2.89, "least_direct_gap_at": "near k = (0.38, 0.32, 0)", "band_gap_with_spin_orbit_eV": 2.37, "least_direct_gap_with_spin_orbit_eV": 2.78}, "structure": {"cell": {"a": 5.811}, "sites": [["Ir", "4a", 0.2531, 0.2531, 0.2531], ["As", "4a", 0.6331, 0.6331, 0.6331], ["S", "4a", 0.8628, 0.8628, 0.8628]], "relaxed_in": "r²SCAN", "starting_structure": "a calculated one from the Materials Project"}, "ground_state": {"method": "r²SCAN", "program": "dft", "energy_above_hull_meV_per_atom": 6, "band_gap_eV": 1.9, "band_gap_with_spin_orbit_eV": 1.81, "magnetic_order": "none"}, "notes_on_the_results": {"notes": ["The remaining notes are on the crystal's structure and ground state.", "The crystal lies 6 meV per atom above another structure of this formula, one built by analogy with a form of IrSbS, in space group Pca2_1."]}, "run_times": {"this_property": ["HSE06 single point with band energies, 2 runs (12 atoms): 18 s (3×3×3 k-mesh, bands at 2 k-points) and 34 s (54 k-points, bands at 5 k-points) on 16 vCPUs (AMD EPYC).", "HSE06+SOC single point with band energies (12 atoms, 3×3×3 k-mesh, bands at 2 k-points): 2.3 min on 16 vCPUs (AMD EPYC).", "Together these used 51 vCPU-minutes."]}}